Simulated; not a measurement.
{"formula": "MnPdCuAu", "space_group": "I-4m2", "property": "relaxed structure and formation energy", "method": {"name": "r²SCAN", "program": "our DFT code", "known_error": "On magnetic metals in our tests, it missed measured formation enthalpies by 0.08 eV per atom and volumes by 2% on average. Its competing phases and elements may have used any of our builds. Put on one zero, their energies agreed within 0.13 meV per atom in nine of ten, but about one magnetic run in fifty ended in another state."}, "notes": ["A learned potential took the relaxation's first steps, and DFT finished it. No distortion of lower symmetry was looked for, except any that an order of spins or orbitals brings, so the crystal may be unstable against one.", "The values with spin–orbit coupling rest on a further run, with no atom moved and the spins started along c. All the others leave it out. In our tests on six compounds, our DFT code and VASP differed by 0.01 eV per atom on average in the coupling's effect on the formation energy.", "The hull is built from a list of measured and predicted phases of these elements, in the same method. Most of those were relaxed by a learned potential and then loosely by DFT, which in a few left the potential's cell as it was.", "In our tests the cohesive energies of 22 transition metals missed by 0.4 eV per atom on average, and a compound carries its elements' errors in proportion.", "The states at the Fermi level are averaged over about 0.1 eV.", "Our list of phases has no other structure of this formula, so none was compared.", "r²SCAN can give a metal moments that are too large, or that the real one lacks, and can choose the wrong order."], "caution": "Some of these results are doubtful; see the notes after them.", "structure": {"cell": {"a": 3.972, "c": 7.408}, "sites": [["Mn", "2a", 0, 0, 0], ["Pd", "2c", 0, 0.5, 0.25], ["Cu", "2b", 0, 0, 0.5], ["Au", "2d", 0, 0.5, 0.75]], "relaxed_in": "r²SCAN", "before_relaxation": {"source": "a calculated one from the Alexandria database", "space_group": "F-43m", "cell": {"a": 6.229}, "sites": [["Mn", "4a", 0, 0, 0], ["Pd", "4c", 0.25, 0.25, 0.25], ["Cu", "4b", 0.5, 0.5, 0.5], ["Au", "4d", 0.75, 0.75, 0.75]]}}, "values": {"formation_energy_eV_per_atom": -0.319, "energy_above_hull_meV_per_atom": 0, "cohesive_energy_eV_per_atom": 3.98, "band_gap_eV": 0.0, "states_at_fermi_level_per_eV_per_atom": 0.24, "unenhanced_sommerfeld_coefficient_mJ_per_K2_per_mol_of_atoms": 0.57, "density_g_per_cm3": 11.99, "volume_Å3_per_atom": 14.61, "magnetic_order": "antiferromagnetic", "kind_of_order_is_decided_in_this_method": true, "net_moment_μB_per_formula_unit": 0.0, "formation_energy_with_spin_orbit_eV_per_atom": -0.33, "band_gap_with_spin_orbit_eV": 0.0, "states_at_fermi_level_with_spin_orbit_per_eV_per_atom": 0.24, "dimensions_of_bonding": 3, "is_polar": false, "nearest_neighbours_Å": {"Mn–Au": 2.72, "Mn–Pd": 2.72, "Pd–Cu": 2.72}, "neighbours": {"Mn": "4 Pd at 2.72 Å, 4 Au at 2.72 Å and 4 Cu at 2.81 Å [cuboctahedron]", "Pd": "4 Mn at 2.72 Å, 4 Cu at 2.72 Å and 4 Au at 2.81 Å [cuboctahedron]", "Cu": "4 Pd at 2.72 Å, 4 Au at 2.72 Å and 4 Mn at 2.81 Å [cuboctahedron]", "Au": "4 Mn at 2.72 Å, 4 Cu at 2.72 Å and 4 Pd at 2.81 Å [cuboctahedron]"}, "shortest_distances_of_other_pairs_Å": {"Mn–Mn": 3.97, "Pd–Pd": 3.97, "Cu–Cu": 3.97, "Au–Au": 3.97}, "lowest_mixture_of_other_formulas": [{"formula": "Mn11Pd12Au", "space_group": "Pmmm", "share_of_atoms": 0.353, "formation_energy_eV_per_atom": -0.532, "structure_is_from": "our own calculations"}, {"formula": "Cu3Au", "space_group": "Pm-3m", "share_of_atoms": 0.333, "formation_energy_eV_per_atom": -0.041, "structure_is_from": "the Materials Project"}, {"formula": "Mn2Pd3Au3", "space_group": "Cmmm", "share_of_atoms": 0.196, "formation_energy_eV_per_atom": -0.396, "structure_is_from": "our own calculations"}, {"formula": "MnAu2", "space_group": "I4/mmm", "share_of_atoms": 0.118, "formation_energy_eV_per_atom": -0.299, "structure_is_from": "the Materials Project"}], "energy_above_that_mixture_meV_per_atom": -5}, "notes_on_the_results": {"notes": ["The crystal's relaxation began in space group F-43m with 4 atoms in the primitive cell, and didn't keep that symmetry.", "The formation energy is relative to antiferromagnetic δ-Mn (lower in r²SCAN than its usual form), fcc Pd (ferromagnetic in r²SCAN, unlike the real metal; the moments lower that metal by about 10 meV per Pd atom), fcc Cu and fcc Au.", "Against the structure on which the magnetic orders were first compared, the lowest one's relaxation strains the crystal by up to 18.1%.", "Its electrons could fill whole bands, but these overlap the next by at least 1.76 eV."]}, "run_times": {"relaxation_and_ground_state": ["The learned potential PET-OMat, first guess at the structure, which DFT may not use (4 atoms): 7 s on 4 vCPUs (AMD EPYC).", "Our DFT code, r²SCAN single point, 6 runs (spin-polarised): from 6 s (4 atoms, 6×6×6 k-mesh) to 28 s (8 atoms, 512 k-points, light settings) on 4 vCPUs (AMD EPYC), summing to 1.8 min.", "Our DFT code, r²SCAN single point, 4 runs (spin-polarised): from 18 s (16 atoms, 256 k-points, light settings) to 31 s (8 atoms, 2,048 k-points) on 16 vCPUs (AMD EPYC), summing to 93 s.", "Our DFT code, r²SCAN relaxation (4 atoms, 9×9×9 k-mesh, spin-polarised, 4 steps): 15 s on 4 vCPUs (AMD EPYC).", "Our DFT code, r²SCAN relaxation, 5 runs (spin-polarised): from 11 s (4 atoms, 15×15×15 k-mesh, 4 steps) to 35 s (8 atoms, 2,048 k-points, 4 steps) on 16 vCPUs (AMD EPYC), summing to 96 s.", "Our DFT code, r²SCAN single point with band energies (8 atoms, 2,048 k-points, bands at 175 k-points, spin-polarised): 40 s on 16 vCPUs (AMD EPYC).", "Our DFT code, r²SCAN single point with density of states (8 atoms, 144 k-points, 1,152-point k-mesh for the density of states, spin-polarised): 36 s on 4 vCPUs (AMD EPYC).", "Our DFT code, r²SCAN+SOC single point with density of states (8 atoms, 144 k-points, 1,152-point k-mesh for the density of states): 29 s on 16 vCPUs (AMD EPYC).", "Together these used 80 vCPU-minutes."]}}